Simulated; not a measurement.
{"property": "core-level binding energies and their shifts (XPS)", "surface": "bare monoclinic HfO₂(001)", "species": "AcOH (acetic acid), after a reaction on the surface. It is split into C2H3O (bonded to the surface's Hf and O) and OH (bonded to the surface's Hf). Within the adsorbate 1 C–O bond opened. Within the slab 2 Hf–O bonds opened and 1 Hf–O bond formed.", "structure_from": "r²SCAN+rVV10 in our DFT code relaxed it, after a search with a learned potential. That search was for the whole adsorbate and met this product on the way, so other products may lie lower, and the barrier to it wasn't calculated. In that functional it lies at -3.71 eV from the clean slab and the free adsorbate.", "series": ["Core levels of the products of the adsorption of AcOH on bare HfO₂, changing its form and face", "Core levels of the products of the adsorption of AcOH on monoclinic HfO₂(001), changing how the surface is ended"], "slab": "The slab was cut from the bulk crystal, with 4 trilayers, of which the lowest is held. Its back is bare and relaxed. Here its cell has 66 O, 32 Hf, 2 C and 4 H in all, on 1.06 nm², which makes 0.95 of the added species per nm². The clean face is metastable, as a rearranged form of a slab of 96 atoms lies about 0.4 eV lower in r²SCAN+rVV10.", "definition": "A binding energy is the energy that takes one electron out of that atom's core shell, with the other electrons relaxed and the nuclei held, as in the main line of an X-ray photoelectron spectrum (XPS). It counts from the clean face's vacuum level, with the substrate's own lines held where they are on the clean face, as spectra are aligned in practice. A measured spectrum counts from the sample's Fermi level, and so lies several eV lower, so it's the distances between the lines here, the substrate's included, that compare with one. A shift is this line less the other, so that a positive one is a higher binding energy. Its initial-state part is the change in the depth of the shell's Kohn–Sham level without a hole, and its final-state part is the rest, which is negative where the hole is better screened. Satellites, multiplets and vibrations are left out.", "method": "Plane-wave PAW DFT in VASP 6.6.1, in r²SCAN, HSE06 and PBEsol, all on that one structure, with a cutoff of 450 eV, real-space projectors, Gaussian smearing of 0.05 eV, the Γ point, and the Coulomb kernel cut off across the vacuum. The PAW files are O, Hf_sv_GW, C and H. Each energy is the difference of two self-consistent total energies, with and without the hole (ΔSCF). The hole is spherical and has no spin, and the rest of the core is frozen. The runs have no spin. The electron leaves the slab. Our own classical correction turns the thin slab, with a hole in every cell, into a thick solid with one hole. It treats the hole as a charge in a layered dielectric (after Komsa and Pasquarello, Phys. Rev. Lett. 110, 095505, 2013), whose permittivity is the slab's own answer to a field in r²SCAN. With a hole the bands' fillings are held, with few or no empty bands, so VASP's warnings of too few bands and of their order are expected. The energy is minimised until a step gains under 3 meV, or for at most 16 steps (twice, if those still gain over 30), in PBEsol from the ground state's orbitals, and then in each other functional from the last one's. That aims at the state which grows out of the ground state, though where the hole pulls an empty level down, electrons can drift into it. Charges are Bader's, from critic2, and count the hole's own. They're only a rough guide to a shift, since a hole makes its atom's basin swell, and the border between two atoms of one element moves easily. So a species' gain of Bader electrons overstates what the hole draws from the slab, most of all where its atom is bonded to the surface. A bond here is a distance within about 0.4 Å of the sum of two covalent radii.", "scale": "The calculation gives only differences, so each functional is made to match one measured line of each element, which no shift depends on: O 1s at 539.9 eV in H2O gas (as given by Ozaki et al., 2016); C 1s at 290.84 eV in CH4 gas (as given by Wang and Chong, 2025); Hf 4f7/2 at 14.2 eV from the Fermi level in hafnium (as given by the X-Ray Data Booklet), with HSE06 made to match r²SCAN on HfCl4 gas instead. ", "known_errors": "Our lab check was on OH, water and small molecules on oxides, half of them on TiO₂. r²SCAN missed 14 measured shifts between two lines of one element in one sample by 0.30 eV on average, or 11% of their mean size (HSE06 by 0.31 eV and PBEsol by 0.29 eV), and by 1.1 at most, and had the right sign in 14 of the 14 of 0.2 eV or more. It missed 4 distances between lines of unlike elements by 0.34 eV on average, or 0.16% (HSE06 by 0.26 eV and PBEsol by 0.53 eV), and by 0.5 at most. That met our own marks. It had no case like this one, with such a species on this sort of substrate, so these values' errors may be larger. A transition metal's own line in a compound is less sure: r²SCAN missed 6 measured shifts of Ti, Cr, Fe and Co between gases by 0.45 eV on average, or 18% (HSE06 by 0.30 eV). The scale of Hf is set in a metallic crystal, and carries over to other materials less well. On such scales r²SCAN's binding energies of gases were off from measurements by -0.1 to +0.1 eV for Sn, -1.2 to -0.3 eV for Ti, -1.1 to -0.3 eV for Cr, +0.3 to +0.4 eV for Fe and +0.2 to +0.9 eV for Co (at most 0.3%), and no other element was tested. A distance between such a line and another element's has that error too, and shifts between like compounds should be surer. On the molecules by which we chose the PAW files, r²SCAN's shifts differed on average from those of all-electron PySCF, whose whole core relaxes, by 0.03 eV for O (2%; 8 molecules; 0.05 eV in the final-state part alone), 0.05 eV for C (1%; 10 molecules; 0.03 eV in the final-state part alone) and 0.04 eV for Hf (2%; 3 molecules; 0.25 eV in the final-state part alone). In tests on a few insulators and semiconductors, a line moved by 0.03 eV on average and 0.16 at most with the holes twice as far apart, at the same coverage (21 holes, in PBEsol); by 0.03 eV on average and 0.10 at most with a thicker slab (9 holes, in PBEsol); by 0.01 eV on average and 0.08 at most with a finer k-mesh (15 holes, in PBEsol); by 0.03 eV on average and 0.13 at most with a cutoff of 600 eV and exact projectors (9 holes, in r²SCAN). Between our thin slabs of one compound, the distance of the substrate's own lines from each other varies by up to about 0.4 eV (0.7 in SrTiO₃). No shift of a surface species from a free molecule was checked against measurements, and such a one also has the error of the face's vacuum level. The lines are for this coverage, and include the field of the species in the other cells. In three PBEsol tests outside metals, a quarter of the coverage moved a line by 0.14 to 0.37 eV, or 14 to 27% of the species' change to the vacuum level. A line also depends on its structure: bonds 0.02 Å shorter moved one molecule's Hf 4f by 0.22 eV.", "not_calculated": "The lines of 2 further sorts of atom in or beside the species.", "substrate": {"about": "Its own lines are of a hole on one atom near the clean slab's middle, which is only 5 Å under its outermost atoms, moved by their initial-state shifts to the mean of that element's atoms there.", "binding_energy_eV": {"Hf 4f7/2": {"r²SCAN": 22.11, "HSE06": 22.1, "PBEsol": 21.76}, "O 1s": {"r²SCAN": 536.05, "HSE06": 536.04, "PBEsol": 536.18}}, "standard_deviation_of_those_atoms'_levels_in_r²SCAN_eV": {"Hf": 0.02, "O": 0.19}, "electronic_permittivity_in_the_slab's_middle_in_r²SCAN": 4.2, "change_of_the_vacuum_level_from_the_clean_face's_in_r²SCAN_eV": -0.63}, "lines": [{"line": "O 1s", "atom": "O1", "which_is": "O in OH, bonded to H, and to 2 Hf of the surface", "atoms_like_it_with_itself": 1, "bond_lengths_ang": {"H": [0.96], "surface Hf": [2.11, 2.17]}, "height_over_the_clean_face's_outermost_heavy_atom_ang": 0.3, "binding_energy_eV": {"r²SCAN": 537.14, "HSE06": 537.12, "PBEsol": 537.19}, "shifts": [{"from": "the substrate's own line", "eV": {"r²SCAN": 1.09, "HSE06": 1.08, "PBEsol": 1.01}, "initial-state_part_in_r²SCAN_eV": 0.0, "final-state_part_in_r²SCAN_eV": 1.09}, {"from": "free AcOH's O bonded to H and C", "eV": {"r²SCAN": -3.0, "HSE06": -3.03, "PBEsol": -2.95}, "initial-state_part_in_r²SCAN_eV": -0.86, "final-state_part_in_r²SCAN_eV": -2.14}], "in_r²SCAN": {"bader_charge_without_and_with_the_hole_e": [-1.27, -0.8], "species'_gain_of_bader_electrons_with_the_hole": 0.29, "correction_for_the_hole's_images_already_included_eV": 3.02}}, {"line": "C 1s", "atom": "C2", "which_is": "C in C2H3O, bonded to O and C, and to O of the surface", "atoms_like_it_with_itself": 1, "bond_lengths_ang": {"O": [1.24], "C": [1.49], "surface O": [1.28]}, "height_over_the_clean_face's_outermost_heavy_atom_ang": 1.0, "doubt": "Its energy was slow to settle, probably as electrons drifted into a level that the hole pulls down. So every functional's value may include some or all of that transfer, and a measured line may be split, or lie higher. ", "binding_energy_eV": {"r²SCAN": 294.95, "HSE06": 295.3, "PBEsol": 294.74}, "shifts": [{"from": "free AcOH's C bonded to 2 O and C", "eV": {"r²SCAN": -0.31, "HSE06": -0.18, "PBEsol": -0.42}, "initial-state_part_in_r²SCAN_eV": 1.72, "final-state_part_in_r²SCAN_eV": -2.03}], "in_r²SCAN": {"bader_charge_without_and_with_the_hole_e": [1.66, 0.52], "species'_gain_of_bader_electrons_with_the_hole": 0.92, "correction_for_the_hole's_images_already_included_eV": 3.14}}, {"line": "O 1s", "atom": "O3", "which_is": "O in C2H3O, bonded to C, and to Hf of the surface", "atoms_like_it_with_itself": 1, "bond_lengths_ang": {"C": [1.24], "surface Hf": [2.13]}, "height_over_the_clean_face's_outermost_heavy_atom_ang": 0.4, "binding_energy_eV": {"r²SCAN": 538.14, "HSE06": 538.13, "PBEsol": 538.15}, "shifts": [{"from": "the substrate's own line", "eV": {"r²SCAN": 2.09, "HSE06": 2.08, "PBEsol": 1.97}, "initial-state_part_in_r²SCAN_eV": 1.06, "final-state_part_in_r²SCAN_eV": 1.03}, {"from": "free AcOH's O bonded to C", "eV": {"r²SCAN": -0.05, "HSE06": -0.07, "PBEsol": -0.11}, "initial-state_part_in_r²SCAN_eV": 1.81, "final-state_part_in_r²SCAN_eV": -1.86}], "in_r²SCAN": {"bader_charge_without_and_with_the_hole_e": [-1.27, -0.74], "species'_gain_of_bader_electrons_with_the_hole": 0.32, "correction_for_the_hole's_images_already_included_eV": 3.12}}, {"line": "C 1s", "atom": "C4", "which_is": "C in C2H3O, bonded to 3 H and C", "atoms_like_it_with_itself": 1, "bond_lengths_ang": {"H": [1.09, 1.09, 1.09], "C": [1.49]}, "height_over_the_clean_face's_outermost_heavy_atom_ang": 2.3, "binding_energy_eV": {"r²SCAN": 291.14, "HSE06": 291.18, "PBEsol": 291.07}, "shifts": [{"from": "free AcOH's C bonded to 3 H and C", "eV": {"r²SCAN": -0.44, "HSE06": -0.43, "PBEsol": -0.49}, "initial-state_part_in_r²SCAN_eV": 0.79, "final-state_part_in_r²SCAN_eV": -1.23}], "in_r²SCAN": {"bader_charge_without_and_with_the_hole_e": [-0.03, -1.1], "species'_gain_of_bader_electrons_with_the_hole": 0.21, "correction_for_the_hole's_images_already_included_eV": 3.46}}, {"line": "Hf 4f7/2", "atom": "Hf5", "which_is": "surface Hf bonded to 5 O, and to 2 O of the species", "atoms_like_it_with_itself": 1, "bond_lengths_ang": {"O": [2.0, 2.09, 2.15, 2.15, 2.4], "species O": [2.13, 2.17]}, "height_over_the_clean_face's_outermost_heavy_atom_ang": -1.1, "binding_energy_eV": {"r²SCAN": 22.26, "HSE06": 22.25, "PBEsol": 21.9}, "shifts": [{"from": "the substrate's own line", "eV": {"r²SCAN": 0.15, "HSE06": 0.14, "PBEsol": 0.15}, "initial-state_part_in_r²SCAN_eV": -0.05, "final-state_part_in_r²SCAN_eV": 0.2}], "in_r²SCAN": {"bader_charge_without_and_with_the_hole_e": [2.67, 2.83], "correction_for_the_hole's_images_already_included_eV": 2.88}}, {"line": "O 1s", "atom": "O6", "which_is": "surface O bonded to Hf, and to C of the species", "atoms_like_it_with_itself": 1, "bond_lengths_ang": {"Hf": [2.08], "species C": [1.28]}, "height_over_the_clean_face's_outermost_heavy_atom_ang": 0.4, "binding_energy_eV": {"r²SCAN": 538.23, "HSE06": 538.23, "PBEsol": 538.23}, "shifts": [{"from": "the substrate's own line", "eV": {"r²SCAN": 2.18, "HSE06": 2.19, "PBEsol": 2.04}, "initial-state_part_in_r²SCAN_eV": 1.22, "final-state_part_in_r²SCAN_eV": 0.96}], "in_r²SCAN": {"bader_charge_without_and_with_the_hole_e": [-1.29, -0.75], "correction_for_the_hole's_images_already_included_eV": 3.1}}, {"line": "Hf 4f7/2", "atom": "Hf7", "which_is": "surface Hf bonded to 5 O, and to O of the species", "atoms_like_it_with_itself": 1, "bond_lengths_ang": {"O": [2.04, 2.07, 2.09, 2.11, 2.25], "species O": [2.11]}, "height_over_the_clean_face's_outermost_heavy_atom_ang": -0.9, "binding_energy_eV": {"r²SCAN": 22.0, "HSE06": 21.99, "PBEsol": 21.67}, "shifts": [{"from": "the substrate's own line", "eV": {"r²SCAN": -0.11, "HSE06": -0.11, "PBEsol": -0.08}, "initial-state_part_in_r²SCAN_eV": -0.31, "final-state_part_in_r²SCAN_eV": 0.2}], "in_r²SCAN": {"bader_charge_without_and_with_the_hole_e": [2.64, 2.78], "correction_for_the_hole's_images_already_included_eV": 2.87}}, {"line": "O 1s", "atom": "O8", "which_is": "surface O bonded to 4 Hf", "atoms_like_it_with_itself": 1, "bond_lengths_ang": {"Hf": [2.08, 2.17, 2.19, 2.46]}, "height_over_the_clean_face's_outermost_heavy_atom_ang": -2.8, "binding_energy_eV": {"r²SCAN": 536.29, "HSE06": 536.32, "PBEsol": 536.4}, "shifts": [{"from": "the substrate's own line", "eV": {"r²SCAN": 0.24, "HSE06": 0.27, "PBEsol": 0.22}, "initial-state_part_in_r²SCAN_eV": 0.2, "final-state_part_in_r²SCAN_eV": 0.04}], "in_r²SCAN": {"bader_charge_without_and_with_the_hole_e": [-1.35, -0.82], "correction_for_the_hole's_images_already_included_eV": 2.76}}], "agreement_of_the_functionals": {"shifts_whose_sign_they_agree_on": 8, "shifts_whose_sign_they_disagree_on": 0, "other_shifts_within_0.1_eV_of_zero_in_one_or_more": 2, "their_mean_span": "0.09 eV, or 9% of the shifts' mean size"}, "clean_face's_top_atoms'_binding_energies_in_r²SCAN_eV": ["O bonded to 2 Hf, 0.3 Å deep: 535.15", "Hf bonded to 5 O, 0.9 Å deep: 22.14", "Hf bonded to 6 O, 1.1 Å deep: 21.97", "O bonded to 3 Hf, 1.7 Å deep: 536.33", "O bonded to 4 Hf, 2.0 Å deep: 536.36", "O bonded to 4 Hf, 2.6 Å deep: 536.13"], "structure": {"about": "In Å, with z along the outward normal. The atoms with lines are numbered, and the rest of the species and the slab's nearest atoms follow.", "cell_ang": [[10.179, 0.0, 0.0], [0.0, 10.368, 0.0], [0.0, 0.0, 23.0]], "atoms": ["O1 0.00 0.00 0.00", "C2 -0.45 -3.56 0.65", "O3 -0.92 -2.53 0.13", "C4 -0.92 -4.01 1.99", "Hf5 -1.20 -1.11 -1.43", "O6 0.49 -4.24 0.11", "Hf7 1.09 1.36 -1.18", "O8 2.93 -5.36 -3.08", "H -0.19 -3.67 2.73", "H -0.95 -5.09 2.03", "H -1.89 -3.58 2.22", "H -0.58 0.34 0.69", "O -2.56 0.04 -0.51", "O -0.05 2.84 -0.35", "O 2.43 2.76 -1.93", "Hf 4.33 -4.25 -4.15", "Hf 1.90 -4.40 -1.42", "O -2.73 -2.43 -1.96", "O 2.77 0.22 -0.69", "O 0.38 -0.12 -2.50", "O -2.08 -0.27 -3.21", "Hf 1.50 -6.83 -3.76", "O 0.07 2.37 -2.92", "O -0.10 -2.68 -2.87", "Hf 4.15 -6.73 -1.45", "O 5.47 -5.37 -2.42", "O 0.39 -5.37 -2.41", "O 3.34 -5.23 -0.42", "O 2.71 -3.04 -4.57", "O -2.50 5.36 -0.54", "O 3.47 -5.10 -5.90", "O 0.77 -5.35 -5.05", "Hf -1.22 4.07 -1.39", "O 2.35 -2.55 -1.87", "O 2.77 -8.17 -4.59", "O 5.11 -2.81 -2.92"]}, "run_times": ["the ground state of a slab in VASP, in PBEsol and then r²SCAN and then HSE06, with its answer to a field (104 atoms): 1,466 s on 16 vCPUs (Intel Xeon).", "a core hole of a slab in VASP, in PBEsol and then r²SCAN and then HSE06, 8 runs (104 atoms): 1,118 to 1,364 s each on 16 vCPUs (AMD EPYC, Intel Xeon)."]}